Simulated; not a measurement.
{"formula": "Yb2Te5O13", "space_group": "P-1", "property": "band gap and magnetic moments under pressure", "method": {"name": "r²SCAN+rVV10, from cells of slightly less and more volume with the shape and atoms relaxed, at 0 K", "program": "dft", "known_error": "In our tests of r²SCAN on nine mostly stiff crystals without moments, the gap's dE/d ln V was on average 1.0 eV from the measured one and its dE/dP 7 meV per GPa, though a soft crystal's error per GPa can be many times that, and those tests say nothing of a magnet's slopes."}, "notes": ["The slopes leave out spin–orbit coupling, which can change them.", "The remaining notes are on the crystal's structure and ground state.", "r²SCAN binds trivalent Yb too weakly, by about 0.6 eV for each Yb atom beyond its usual error, and divalent YbCl₂ by 0.4, in our tests against measurement. It also puts Yb's filled 4f levels too high, which narrows the gap of a compound of divalent Yb or closes it.", "Beside the open 4f shell of trivalent Ce, Eu or Yb, the gap in r²SCAN+rVV10 usually opens at the 4f levels, and was 4 to 8 times too narrow in our tests on five oxides.", "r²SCAN+rVV10 can choose the wrong magnetic order, or give one to a crystal that really has none."], "caution": "Some of these results are doubtful; see the notes after them.", "structure": {"cell": {"a": 6.854, "b": 8.581, "c": 10.42, "alpha": 88.43, "beta": 86.63, "gamma": 74.73}, "sites": [["Yb", "2i", 0.0005, 0.2603, 0.2614], ["Yb", "2i", 0.4486, 0.4709, 0.3195], ["Te", "2i", 0.1271, 0.3494, 0.6047], ["Te", "2i", 0.1573, 0.804, 0.1348], ["Te", "2i", 0.2728, 0.396, 0.9811], ["Te", "2i", 0.2912, 0.8804, 0.4706], ["Te", "2i", 0.4362, 0.905, 0.8027], ["O", "2i", 0.0426, 0.3515, 0.0648], ["O", "2i", 0.0578, 0.8215, 0.5362], ["O", "2i", 0.0626, 0.2696, 0.7802], ["O", "2i", 0.0624, 0.0162, 0.1915], ["O", "2i", 0.1272, 0.4924, 0.3981], ["O", "2i", 0.2337, 0.4995, 0.6845], ["O", "2i", 0.3137, 0.7351, 0.7905], ["O", "2i", 0.3275, 0.2241, 0.2782], ["O", "2i", 0.3367, 0.7391, 0.2678], ["O", "2i", 0.3369, 0.5132, 0.1154], ["O", "2i", 0.3448, 0.9847, 0.6228], ["O", "2i", 0.4588, 0.1921, 0.0171], ["O", "2i", 0.4676, 0.6724, 0.4981]], "relaxed_in": "r²SCAN+rVV10", "starting_structure": "a measured one from the Crystallography Open Database"}, "values": {"gap_slope_with_pressure_meV_per_GPa": null, "gap_slope_with_log_volume_eV": null, "least_direct_gap_slope_with_log_volume_eV": null, "log_moment_slope_with_log_volume": null, "hydrostatic_bulk_modulus_GPa": null}, "ground_state": {"method": "r²SCAN+rVV10", "program": "dft", "energy_above_hull_meV_per_atom": 1, "band_gap_eV": 0.6, "band_gap_with_spin_orbit_eV": 0.52, "magnetic_order": "antiferromagnetic", "kind_of_order_is_decided_in_this_method": false}, "notes_on_the_results": {"notes": ["The moments end in another state, even with no strain, so the numbers that follow may be far off, and don't count as results. With 2% less and more volume (steps of 0.02 in ln V), and the shape and atoms relaxed, in the same magnetic order, the pressure changes by +1.07 and −0.88 GPa, which is a bulk modulus of 48.8 GPa. Each 1% of volume changes a by 0.21%, b by 0.35% and c by 0.44%, and the angles too. The r²SCAN+rVV10 gap changes by +14 meV when squeezed and by −18 meV when stretched, so dE/d ln V is −0.80 eV and dE/dP is 16.5 meV per GPa. The gap stays direct, so the least direct gap has nearly the same slope. The integral of the spin density's size, which is 0.10 μB per atom, changes by −0.07% when squeezed and by −1.12% when stretched, but some spins turn over, so no slope is given.", "Its elastic constants didn't settle whether the structure is mechanically stable, and these results are for it with its symmetry kept.", "The remaining notes are on the crystal's structure and ground state.", "The magnetic order is undecided, since the lowest states are too close to rank with confidence.", "The ground state's band edges weren't searched for again with spin–orbit coupling, so its gap with that may be too wide."]}, "run_times": {"this_property": ["r²SCAN+rVV10 relaxation in a fixed cell, with its SCF unconverged, 10 runs (40 atoms, 72 k-points, spin-polarised): 15 to 42 min each on 16 vCPUs, summing to 4.8 h.", "r²SCAN+rVV10 relaxation in a fixed cell, 10 runs (40 atoms, 72 k-points, spin-polarised): from 41 min (1 step) to 4.6 h (13 steps) on 32 vCPUs (Intel Xeon), summing to 30 h.", "r²SCAN+rVV10 relaxation in a fixed cell (40 atoms, 72 k-points, spin-polarised, 3 steps): 55 min on 16 vCPUs (Intel Xeon).", "r²SCAN+rVV10 single point with band energies, 3 runs (40 atoms, 72 k-points, spin-polarised): from 4.0 min to 6.3 min (both of those: bands at 51 k-points) on 16 vCPUs (Intel Xeon), summing to 15 min.", "Together these used 1056 vCPU-hours."]}}